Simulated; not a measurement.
{"formula": "K3SmGa3B12S12I", "space_group": "P6_322", "property": "relaxed structure and ground state", "method": {"name": "PBEsol", "program": "our DFT code", "in_general": "The crystal is relaxed with density functional theory in our DFT code, a plane-wave PAW code, using PBEsol, a GGA functional, with spin. DFT starts from a learned potential's guess (PET-MAD or PET-OMat) where that lies near the starting structure, and from the starting structure too where the guess goes far. A few collinear magnetic orders are tried wherever a moment survives, and the relaxation keeps the starting symmetry unless such an order lowers it. All this is at 0 K, for perfectly ordered crystals, without zero-point energy, spin–orbit coupling, a Hubbard U or long-range dispersion forces.", "caveats": ["Sm's empty 4f level may really lie below the conduction band, and narrow the gap.", "Holding 4f in the core can leave false steps in formation energy against La and Lu, which keep it in the valence. We haven't measured them in PBEsol. A frozen 4f shell overstates the lanthanides' contraction. In our r²SCAN tests against measured cells, insulators' volumes were typically 2% too large with Pr or Nd and 1 to 2% too small with Dy to Tm, against 0.5% too large with Y, La or Lu.", "Spin–orbit coupling, which is left out, may narrow this gap. In our tests on 207 iodides, pooled over methods from PBE and r²SCAN to hybrids and G₀W₀, it took 0.2 eV off the gap in the median, and up to 0.5.", "Our PAW files hold the 4f electrons of Sm in the core, as those of a trivalent ion, so its 4f moments and levels are left out unless a method treats that shell by name."]}, "notes": ["Sm is calculated as trivalent, with its 4f electrons held in the core, so their moment and levels are left out. Its PAW file is pslibrary's, regenerated by Quantum ESPRESSO 7.5's atomic code with an added f projector that was set by agreement with VASP.", "Holding 4f in the core can leave false steps in formation energy against La and Lu, which keep it in the valence. We haven't measured them in PBEsol. A frozen 4f shell overstates the lanthanides' contraction. In our r²SCAN tests against measured cells, insulators' volumes were typically 2% too large with Pr or Nd and 1 to 2% too small with Dy to Tm, against 0.5% too large with Y, La or Lu. Sm's empty 4f level may really lie below the conduction band, and narrow the gap."], "values": {"volume_Å3_per_atom": 20.73, "density_g_per_cm3": 2.8, "formation_energy_eV_per_atom": -0.821, "band_gap_eV": 2.5, "least_direct_gap_eV": 2.5, "magnetic_order_without_4f_moments": "none"}, "structure": {"cell": {"a": 12.935, "c": 9.156}, "sites": [["K", "6g", 0.7814, 0, 0], ["Sm", "2c", "1/3", "2/3", 0.25], ["Ga", "6g", 0.461, 0, 0], ["B", "12i", 0.2051, 0.537, 0.7847], ["B", "12i", 0.2529, 0.5889, 0.6039], ["S", "12i", 0.0678, 0.3937, 0.8196], ["S", "12i", 0.1578, 0.5056, 0.4438], ["I", "2b", 0, 0, 0.25]], "relaxed_in": "PBEsol", "starting_structure": "a measured one from the Crystallography Open Database", "before_relaxation": {"space_group": "P6_322", "cell": {"a": 12.921, "c": 9.318}, "sites": [["K", "6g", 0.7851, 0, 0], ["Sm", "2c", "1/3", "2/3", 0.25], ["Ga", "6g", 0.4618, 0, 0], ["B", "12i", 0.2034, 0.5358, 0.7832], ["B", "12i", 0.2504, 0.5879, 0.6062], ["S", "12i", 0.0645, 0.393, 0.8205], ["S", "12i", 0.1592, 0.5067, 0.4459], ["I", "2b", 0, 0, 0.25]]}}, "measured": ["Measured at an unlisted temperature: a = 12.921 Å and c = 9.318 Å (Guo et al., Chemical Communications, 2009; COD 7104623). The relaxed volume is 1.5% smaller. In the measured cell, the relaxed fractional coordinates put every atom within 0.05 Å of its measured place."], "notes_on_the_results": {"notes": ["Relaxed K₃SmGa₃B₁₂S₁₂I: space group P6_322, 64 atoms in the primitive cell, 20.73 Å³ per atom, 2.80 g/cm³", "Neighbours: K has 4 S (2 at 3.26 and 2 at 3.53 Å) and 2 I at 3.64 Å [2 more S at 4.01 Å]. Sm has 6 S at 2.81 Å [SmS₆ octahedron, angles 84 to 100°]. Ga has 4 S (2 at 2.24 and 2 at 2.35 Å) [GaS₄ tetrahedron, angles 103 to 117°]. B1 and B2 have 5 B at 1.76 to 1.81 Å and 1 S at 1.84 to 1.87 Å. S1 has 1 B at 1.84 Å, 1 Ga at 2.24 Å (B–S–Ga 96°) and 1 K at 3.53 Å. S2 has 1 B at 1.87 Å, 1 Ga at 2.35 Å (B–S–Ga 96°), 1 Sm at 2.81 Å and 1 K at 3.26 Å. I has 6 K at 3.64 Å.", "Formation energy: −0.821 eV per atom, from bcc K (space group Im-3m), rhombohedral Sm (space group R-3m), α-Ga (space group Cmce), α-rhombohedral B (space group R-3m), orthorhombic S₈ (space group Fddd) and solid I₂ (space group Cmce).", "Magnetism: no moments survive from a start with parallel spins. Sm's 4f moment is left out, since its 4f electrons are held in the core.", "Band gap (PBEsol): 2.50 eV, direct, at Γ. The conduction bands are as low at a point near k = (0, 0, 0.4), to within 0.01 eV. Spin–orbit coupling, which is left out, may narrow this gap. In our tests on 207 iodides, pooled over methods from PBE and r²SCAN to hybrids and G₀W₀, it took 0.2 eV off the gap in the median, and up to 0.5. Here k is in the reciprocal axes of the conventional cell."]}, "run_times": {"this_calculation": ["The learned potential PET-OMat, first guess at the structure, which DFT may not use (64 atoms): 14 s on 4 vCPUs (Intel Xeon).", "Our DFT code, PBEsol single point, 2 runs (64 atoms): 22 s (12 k-points, spin-polarised) and 61 s (36 k-points) on 16 vCPUs.", "Our DFT code, PBEsol relaxation (64 atoms, 12 k-points, 6 steps): 2.8 min on 16 vCPUs (Intel Xeon).", "Our DFT code, PBEsol single point with band energies, 2 runs (64 atoms, 12 k-points): 93 s (bands at 28 k-points) and 2.0 min (bands at 13 k-points) on 16 vCPUs.", "Together these used 2.1 vCPU-hours."]}}